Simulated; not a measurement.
{"formula": "Cs2Pm2ZrSe6", "space_group": "C2/m", "property": "effective masses", "method": {"name": "r²SCAN+rVV10 without spin–orbit coupling or phonons, as the bare bands' conductivity masses, averaged over each edge's carriers at 300 K", "program": "Our DFT code and BoltzTraP2 26.3.1", "known_error": "We have no test with 4f electrons in the core, and in our tests against HSE06 with spin–orbit coupling, r²SCAN's mean masses were 8% off for the electrons of 12 semiconductors and 13% off for the holes of nine, which were mostly too light."}, "notes": ["A carrier's mass is the harmonic mean over directions.", "The distance to the next band is the least at one k-point, among the states within 0.1 eV of the edge.", "Real 4f levels, which are left out, can lie within the gap, and then take the place of a band edge.", "Coordinates of k are in the reciprocal axes of the conventional cell.", "The remaining notes are on the crystal's structure and ground state.", "Pm is calculated as trivalent, with its 4f electrons held in the core, so their moment and levels are left out. Its PAW file is pslibrary's, regenerated with an added f projector that was set by agreement with VASP.", "The gap in r²SCAN+rVV10 is typically 20 to 30% too narrow, by our tests."], "values": {"electron_mass_mₑ": 0.7, "electron_masses_by_direction_mₑ": {"along b": 0.38, "at 19° from the normal to the bc plane": 0.86, "at 19° from c": 1.9}, "electron_density_of_states_mass_mₑ": 0.86, "effective_density_of_conduction_states_at_300_K_per_cm3": 2e+19, "conduction_bottom_at": "zone-boundary point k = (0, 1, 0)", "distance_to_the_next_conduction_band_eV": 0.26, "hole_mass_mₑ": 0.74, "hole_masses_by_direction_mₑ": {"along b": 0.48, "along a": 0.53, "normal to the ab plane": 17}, "hole_density_of_states_mass_mₑ": 1.6, "effective_density_of_valence_states_at_300_K_per_cm3": 5.1e+19, "valence_top_at": "Γ", "distance_to_the_next_valence_band_eV": 0.0}, "structure": {"cell": {"a": 7.198, "b": 12.383, "c": 8.822, "beta": 106.48}, "sites": [["Cs", "4g", 0, 0.1719, 0], ["Pm", "4h", 0, 0.3332, 0.5], ["Zr", "2c", 0, 0, 0.5], ["Se", "4i", 0.2466, 0, 0.3157], ["Se", "8j", 0.2213, 0.1551, 0.6858]], "relaxed_in": "r²SCAN+rVV10", "starting_structure": "a calculated one from the Alexandria database"}, "ground_state": {"method": "r²SCAN+rVV10", "program": "our DFT code", "energy_above_hull_meV_per_atom": 12, "magnetic_order_without_4f_moments": "none"}, "run_times": {"this_property": ["Our DFT code, r²SCAN+rVV10 single point with band energies, 5 runs (11 atoms, 24 k-points): from 9 s (bands at 55 k-points) to 36 s (bands at 320 k-points) on 16 vCPUs (Intel Xeon), summing to 2.0 min.", "Our DFT code, r²SCAN+rVV10 single point with band energies, 2 runs (11 atoms, 24 k-points): 16 s (bands at 1 k-point) and 25 s (bands at 9 k-points) on 4 vCPUs (Intel Xeon).", "BoltzTraP2, band interpolation and Boltzmann transport (11 atoms, 6 bands, 577 irreducible k-points): 32 s on 4 vCPUs (AMD EPYC).", "Together these used 37 vCPU-minutes."]}}